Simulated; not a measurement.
{"formula": "SrCa2Zn", "space_group": "Immm", "property": "magnetic ground state among collinear orders", "method": {"name": "r²SCAN", "program": "dft", "known_error": "On metals with no moment on V to Ni or in an f shell in our tests, it told rightly whether a magnet has a net moment or is an antiferromagnet in 4 of 7, gave moments to 7 of 18 that have no magnetic order, and made weak magnets' moments several times too large. Its competing phases and elements may have used any of our builds. Put on one zero, their energies agreed within 0.13 meV per atom in nine of ten, but about one magnetic run in fifty ended in another state."}, "notes": ["The moments are spins alone, and a site's is that within a sphere whose radius is about 0.4 of its atom's shortest bond."], "structure": {"cell": {"a": 3.894, "b": 5.981, "c": 12.424}, "sites": [["Sr", "2a", 0, 0, 0], ["Ca", "4j", 0.5, 0, 0.3072], ["Zn", "2c", 0.5, 0.5, 0]], "relaxed_in": "r²SCAN", "starting_structure": "a calculated one from the Alexandria database"}, "values": {"magnetic_order": "antiferromagnetic", "kind_of_order_is_decided_in_this_method": true, "net_moment_μB_per_formula_unit": 0.0, "site_moments_μB": {"Sr": [0.03, -0.03], "Ca": [0.01, -0.01]}}, "ground_state": {"method": "r²SCAN", "program": "dft", "energy_above_hull_meV_per_atom": null}, "notes_on_the_results": {"notes": ["Spins are parallel out to 3.89 Å, and opposed in all of the Sr–Sr pairs at 5.98 Å and in all at 7.14 Å. Each spin is spread over several atoms or lies between them. The spin density's absolute value adds up to 0.80 μB per formula unit, and the moments within atomic spheres, without their signs, to 0.05. The state that counts as parallel spins has a net moment of 0.28 μB per formula unit, though part of that state's own spin density is opposed, so that its absolute value adds up to 0.46. DFT often gives a metal weak moments that the real one lacks, so this one's may not be real.", "This is the lowest state found from 13 collinear starts. With the two compared states relaxed and with the full k-points, this state lies 13.0 meV per Sr below parallel spins. Most of the moment lies outside the spheres of the atoms that count as magnetic, so these energies aren't couplings between those atoms' spins. On the structure relaxed from parallel spins, this order lies 12.6 meV per Sr below them with the full k-points, and 12.9 below them with a finer mesh."]}}